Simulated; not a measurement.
{"step": "CH3CHCH2N(CH3)CH3* → CH3CHCHN(CH3)CH3* + H*", "face": "Ni₂Al₃(10-11)", "about": "Part of a network of reactions for the thermal atomic layer deposition of Ni2Al3 on itself. The slab was cut from the crystal at rev-vdW-DF2's lattice (a = 4.023, c = 4.895 Å), and is 8.5 Å thick, with its lowest 56% of atoms held and Al outermost. In rev-vdW-DF2 it had the lowest surface energy of 27 endings of 9 low-index faces that aren't polar, each in its smallest cell, at chemical potentials midway between those of the film's equilibria with its two neighbouring solids. In rev-vdW-DF2's tests of this slab with Cl, CO and an adatom, a finer k-mesh than the energies' moved an energy of adsorption by up to 0.01 eV (0.9%), a wider cell (where the site was the same) by 0.01 eV (0.9%), and more held layers by 0.04 eV (2.9%), where the percentages are of those energies' mean size.", "method": "Plane-wave PAW DFT in our DFT code. rev-vdW-DF2 made the structures and vibrations, from starts that learned potentials proposed, and r²SCAN+rVV10, optB88-vdW and RPBE are single points on those structures. optB88-vdW is close kin to rev-vdW-DF2, so their agreement shows little, and RPBE has no dispersion, so it binds large fragments too weakly. A star marks what is adsorbed. Each fragment is alone in its cell on a clean face, where a film that grows is crowded and rough. Energies are electronic, with no zero-point energy unless they say so. The slab is Al60Ni30, with its lowest 50 atoms held, in a cell of 1.21 nm² by 27.5 Å, with a dipole correction. Its k-mesh is 2×2 shifted for structures and 3×3 for energies, which are extrapolated from a Gaussian smearing of 0.2 eV. Each energy had a search for lower electronic states. rev-vdW-DF2's also tested for a magnet, and the other methods have spin only where it found one. Wavenumbers are with the slab held still, so by the reduced mass the stretch of a bond to one of its atoms is too low, by up to about half where that atom is much the lighter. Reactants and products are each at their lowest found, and apart, from runs that aren't among those timed here. Atoms count as bonded within 1.22 times the sum of their covalent radii plus 0.1 Å, and hollows of different stacking aren't told apart.", "search": "The learned potential PET-MAD began 18 scans and 40 guesses with the bonds half made, and refined the lowest, which it also tried at 24 other places. Another learned potential climbed from 32 copies of the lowest tops. DFT tried 4 of the lowest paths, and a lower one may exist. Moves between sites and conformers are taken to be faster than the step. One calculator jumped between all these structures, which is the likely cause of any warning on its trajectory's energy.", "known_errors": ["Against 15 barriers of small molecules on Ru, Rh, Ir and NiAl, derived from measurements (three are those of functionals that match molecular beams, one of them RPBE), the mean absolute error was 0.41 eV (46% of the mean size) in rev-vdW-DF2, 0.50 (55%) in r²SCAN+rVV10, 0.35 (39%) in optB88-vdW and 0.16 (18%) in RPBE. On average rev-vdW-DF2 put the 7 from the gas 0.56 eV (77%) too low, the 5 splittings on the surface 0.29 eV (31%) too low and the 3 recombinations 0.28 eV (22%) too high. In rev-vdW-DF2, 29 differences between them of over 0.2 eV (0.87 on average) were 58% off, and 86% had the right sign. So rev-vdW-DF2 missed our pass mark (0.2 eV and 25%, with differences under 50% off and 85% right in sign). RPBE met it. Trends between faces are barely tested. No measured case had a halogen, a precursor or a large ligand, or was on Mo or a silicide.", "A random 162 steps were searched again on PET-MAD alone, about three times as hard and from another seed. In rev-vdW-DF2 its top was over 0.1 eV lower (about 14% of a typical barrier) in 24, and that much higher in 11. Only 10 of the lower ones were converged saddles that lead to the products, and those were at most 0.5 eV lower.", "As a test of the program alone, VASP made r²SCAN+rVV10 single points on the same structures for 1099 steps of smaller fragments without spin. Its barriers differed from our DFT code's by a mean 0.004 eV (0.6% of their mean size), and by at most 0.03."], "outcome": "The top is a saddle that was converged on DFT's forces, with a negative curvature along its mode. DFT relaxations from its two sides gave the structures before and after it. Those could stop at 0.05 eV/Å, so either may be a shelf and no true minimum.", "top_above_the_reactants_eV": {"rev-vdW-DF2": 1.37, "r²SCAN+rVV10": 1.49, "optB88-vdW": 1.36, "RPBE": 1.13, "range": "0.36 eV, 27% of their mean size (0.13 eV without RPBE)"}, "reaction_energy_eV": {"rev-vdW-DF2": -0.09, "r²SCAN+rVV10": -0.07, "optB88-vdW": -0.15, "RPBE": -0.01, "range": "0.14 eV, of values near zero (0.08 eV without RPBE)", "signs": "too near zero to tell"}, "rates": {"about": "By transition-state theory, at kT/h over the highest in free energy of the top and the two sides, with no tunnelling, diffusion or count of equivalent paths. Where two fragments meet, a constant is per site, and is to be multiplied by both coverages. The adsorbate's atoms vibrate harmonically on a rigid slab, with imaginary modes and those under 50 cm⁻¹ raised to that, which understates the entropy of what is loosely bound.", "°C": [200, 300, 400], "forward": {"rev-vdW-DF2_zero_point_change_to_the_top_eV": -0.18, "rev-vdW-DF2_prefactor_over_the_top_at_300_°C_per_s": "1.5e+14", "log10_rate_constant_per_s": {"rev-vdW-DF2": [1.4, 3.7, 5.4], "r²SCAN+rVV10": [0.1, 2.6, 4.5], "optB88-vdW": [1.5, 3.8, 5.5], "RPBE": [3.9, 5.8, 7.2], "range": [3.8, 3.2, 2.7], "range_without_RPBE": [1.4, 1.2, 1.0]}}, "backward": {"rev-vdW-DF2_zero_point_change_to_the_top_eV": -0.01, "rev-vdW-DF2_prefactor_over_the_top_at_300_°C_per_s": "2.4e+14", "log10_rate_constant_per_s": {"rev-vdW-DF2": [-1.2, 1.6, 3.6], "r²SCAN+rVV10": [-2.3, 0.7, 2.8], "optB88-vdW": [-1.7, 1.2, 3.2], "RPBE": [2.2, 4.4, 5.9], "range": [4.5, 3.7, 3.1], "range_without_RPBE": [1.1, 0.9, 0.8]}}}, "in_rev-vdW-DF2": {"apart": {"CH3CHCH2N(CH3)CH3*": "C to 1 Al; N to 1 Al", "CH3CHCHN(CH3)CH3*": "C to 1 Al (×2); N to 1 Al", "H*": "H to 1 Al"}, "along_the_path": {"before": {"eV_against_the_top_on_the_structures_mesh": -0.49, "parting_C7–H9_Å": 1.16, "bonded": "C to 1 Al"}, "top": {"eV_against_the_top_on_the_structures_mesh": 0.0, "parting_C7–H9_Å": 1.79, "bonded": "C to 1 Al; H to 1 Al"}, "after": {"eV_against_the_top_on_the_structures_mesh": -0.18, "parting_C7–H9_Å": 2.67, "bonded": "C to 1 Al; H to 1 Al"}}, "at_the_top": {"bonds_to_the_slab_Å": {"C5–Al(s)": [2.14], "H9–Al(s)": [1.66]}, "own_bonds_Å": {"C1–C5": 1.54, "C5–C7": 1.45, "C7–N10": 1.35, "N10–C11": 1.46, "N10–C15": 1.46}, "bader_charge_e": -0.83, "bader_charges_e": {"C1": 0.02, "C5": -0.45, "C7": 0.48, "N10": -1.08, "C11": 0.33, "C15": 0.34}, "work_function_eV": {"clean": 3.87, "with_it": 2.93}, "largest_move_of_a_slab_atom_Å": 0.44, "wavenumbers_cm-1": "362i 50 60 84 94 107 164 184 199 219 235 272 348 419 443 470 567 664 826 882 901 957 1013 1032 1045 1074 1098 1119 1160 1215 1286 1345 1352 1390 1403 1422 1425 1427 1439 1443 1444 1512 1614 2873 2886 2888 2940 2970 2977 2994 2996 3039 3043 3047", "structure_Å": "C1 0.00 0.00 2.93; H2 0.02 -0.14 4.03; H3 0.33 -0.94 2.47; H4 0.76 0.77 2.68; C5 -1.39 0.41 2.43; H6 -2.12 -0.40 2.63; C7 -1.81 1.67 3.01; H8 -1.01 2.39 3.22; H9 -2.20 2.83 1.71; N10 -2.92 1.88 3.75; C11 -4.10 1.03 3.64; H12 -3.80 -0.03 3.53; H13 -4.72 1.30 2.77; H14 -4.70 1.14 4.56; C15 -3.22 3.26 4.12; H16 -3.87 3.27 5.00; H17 -3.72 3.78 3.28; H18 -2.28 3.79 4.34; Al(s) -1.48 0.35 0.29; Al(s) -2.15 3.24 0.10"}}, "run_times": ["a search for a fragment's poses with the learned potential PET-MAD (108 atoms): 617 s on 16 vCPUs (AMD EPYC).", "a search for a step's saddles with the learned potential PET-MAD (108 atoms): 1,666 s on 16 vCPUs (AMD EPYC).", "rev-vdW-DF2 search for a saddle and its ends in our DFT code, with the learned potential PET-MAD choosing the steps, 2 runs (108 atoms): 744 to 1,080 s each on 16 vCPUs (AMD EPYC, Intel Xeon).", "rev-vdW-DF2 relaxation of a slab in our DFT code (90 atoms): 31 s on 16 vCPUs (AMD EPYC).", "rev-vdW-DF2 single point on a slab in our DFT code, with a search for lower electronic states, 3 runs (90 to 108 atoms): 22 to 587 s each on 16 vCPUs (AMD EPYC, Intel Xeon).", "r²SCAN+rVV10 single point on a slab in our DFT code, with a search for lower electronic states, 2 runs (90 to 108 atoms): 209 to 592 s each on 16 vCPUs (Intel Xeon).", "optB88-vdW single point on a slab in our DFT code, with a search for lower electronic states, 2 runs (90 to 108 atoms): 116 to 123 s each on 16 vCPUs (Intel Xeon).", "RPBE single point on a slab in our DFT code, with a search for lower electronic states, 2 runs (90 to 108 atoms): 52 to 205 s each on 16 vCPUs (AMD EPYC, Intel Xeon).", "searches for saddles and their ends with a learned potential, and not DFT (108 atoms): 8 s on one shared H100.", "rev-vdW-DF2 force constants of an adsorbate by finite differences in our DFT code, 3 runs (108 atoms): 489 to 2,018 s each on 16 vCPUs (AMD EPYC, Intel Xeon)."]}